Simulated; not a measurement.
{"formula": "Mg3BN3", "space_group": "P6_3/mmc", "property": "point defect", "of": {"defect": "Be on B's site"}, "method": {"name": "r²SCAN supercell at one k-point, searched from several starting structures in PBEsol, corrected for its size, and set against HSE06's band edges", "program": "VASP 6.6.1, with our DFT code for the band edges and the permittivity, and pydefect 0.10.1 for the correction", "known_error": "Twenty-four acceptors' levels were 0.26 eV from measured ones on average, and mostly too deep, and localised holes were up to 0.8 eV too deep; formation energies were 0.5 eV off for Schottky and Frenkel pairs, nearly all in halides, and a like calculation of neutral oxygen vacancies was 0.8 eV off."}, "notes": ["Charges from +1 to −1 were calculated, in a supercell of 126 atoms whose images lie 10.6 Å apart. There, at one mean-value k-point, away from Γ, VASP relaxed five defect structures with PBEsol, and then, with r²SCAN, the best at each charge that the defect held. A relaxation stops, often at its first step in the second functional, once it is predicted to gain under 4 meV more in the first or 8 meV in the second, and that gain is counted. One that runs out of steps may have up to 50 meV left. The size correction (after Kumagai and Oba) uses a static permittivity of 6.3 to 13.6 by axis.", "N₂ is taken as no richer than at 1000 K and 1 bar, and all else is at 0 K.", "The remaining notes are on the crystal's structure and ground state.", "The gap in r²SCAN is typically 20 to 30% too narrow, by our tests."], "caution": "Some of these results are doubtful; see the notes after them.", "structure": {"cell": {"a": 3.535, "c": 16.006}, "sites": [["Mg", "2b", 0, 0, 0.25], ["Mg", "4f", "1/3", "2/3", 0.1227], ["B", "2a", 0, 0, 0], ["N", "2c", "1/3", "2/3", 0.25], ["N", "4e", 0, 0, 0.0837]], "relaxed_in": "r²SCAN", "starting_structure": "a measured one from the Crystallography Open Database"}, "values": {"host_band_gap_eV": 2.53, "stable_charges": [0, -1], "further_charges_may_be_stable": true, "transition_levels": [{"charges": "0/-1", "above_valence_band_eV": 0.8, "below_conduction_band_eV": 1.74, "kind": "hole localised at the defect"}], "formation_energy_with_fermi_level_at_valence_band_top_eV": {"0": 1.76, "-1": 2.56}, "formation_energy_with_fermi_level_in_mid_gap_eV": 1.29, "growth_for_these_energies": {"favours_the_defect": "most", "chemical_potentials_from_elements_at_0_K_eV": {"Be": -1.58, "B": -1.73}, "in_equilibrium_with": ["the phases into which the crystal would decompose, in its place", "N₂ gas at 1000 K and 1 bar", "solid Mg₃N₂ from the Materials Project", "solid MgBe₂N₂ from the Materials Project"]}, "unpaired_electrons": {"0": 1, "-1": 0}, "capture_of_a_carrier": {"charge_before": 0, "captures": "electron", "zero_phonon_line_eV": 1.74, "relaxation_energy_eV": 0.44, "mean_phonon_energy_meV": 78, "huang_rhys_factor": 5.7, "classical_barrier_to_nonradiative_capture_eV": 0.95, "emission_peak_if_radiative_eV": 1.3, "emission_width_at_300_K_eV": 0.46}}, "ground_state": {"method": "r²SCAN", "program": "our DFT code", "energy_above_hull_meV_per_atom": 16, "magnetic_order": "none"}, "notes_on_the_results": {"notes": ["Aligned by the mean electrostatic potential, HSE06's valence-band top lies 0.60 eV below r²SCAN's, and its conduction-band bottom 0.15 eV above r²SCAN's, whose gap is 1.78 eV with the supercell's settings. Unless it is said below, a deep level stays put while those edges move, so its depth changes by that edge's shift.", "At the level (0/−1) the hole is localised on a single N (one with 5 Mg neighbours). Its energy is taken from the orbital that it empties, in the distorted cell with that orbital filled, since r²SCAN would spread it out, and moves with the valence-band top from r²SCAN to HSE06. It isn't known whether the defect can turn positive, since no starting structure put a second hole into the first one's distortion.", "At a charge of −1, it has 2 N at 1.51 Å, where B had 2 N at 1.34 Å. At a charge of 0 the defect has the localised hole. 44% of its orbital is on one N, with 32% in all on two more N nearby. The first N's 5 bonds to Mg, of 2.02 to 2.06 Å, lengthen by between 0.03 and 0.10 Å.", "These energies put the crystal 16 meV per atom above its competing phases of other formulas, which is within the functional's error, so it is taken as level with them, which narrows the chemical potentials' range or fixes them.", "At a charge of 0 the defect can capture an electron from the conduction-band bottom, which frees 1.74 eV. The atoms then move, by 1.0 amu^½ Å in mass-weighted distance, and give 0.44 eV to phonons, so the emission peaks at 1.30 eV. Of that relaxation, 0.16 eV is the correction for the cell's size, mostly for the ions' polarisation beyond it. The motion and its forces are only those within the cell. By the forces that set off that motion, the phonons' mean energy is 78 meV, and so the Huang–Rhys factor is 5.7. That makes the band 0.44 eV wide at half its height in the cold, and 0.46 eV at 300 K. The two states' parabolas cross 0.95 eV up, which is the classical barrier to capture without light. Any error in HSE06's gap passes into these energies. Stiff modes rule the phonons' mean energy, so the Huang–Rhys factor is a lower bound. In our tests in GaN, this method's emission peaks were 0.15 to 0.9 eV too low.", "By this method a hole also traps itself in the perfect crystal, by perhaps 0.23 eV, so no more than the rest of its depth binds it to the defect.", "Only the nearest neighbours are listed, so longer bonds may be left out. HSE06 often makes so wide a gap too narrow, by a few tenths of an eV or, in the widest, by over 2 eV, so levels may lie further from one edge or both than is given, and one just inside the true gap may be missed. The edges' error also passes into the formation energies of charged states, and of those with a shallow or localised carrier.", "The remaining notes are on the crystal's structure and ground state.", "Only estimates put some other structures of this formula higher, so one may still be lower. They rest partly on a stored DFT result in our DFT code's r²SCAN+rVV10, shifted by a fit to the scale of our DFT code's r²SCAN, and partly on a structure that a learned potential relaxed, and DFT didn't."]}, "run_times": {"this_property": ["Our DFT code, r²SCAN single point (14 atoms, 98 k-points): 6 s on 4 vCPUs (AMD EPYC).", "Our DFT code, HSE06 single point (14 atoms, 98 k-points): 17 s on 16 vCPUs (AMD EPYC).", "Our DFT code, r²SCAN single point with band energies (14 atoms, 128 k-points, bands at 4 k-points): 8 s on 4 vCPUs (AMD EPYC).", "Our DFT code, r²SCAN DFPT Γ-point phonons, permittivity and Born charges with their ground state (14 atoms, 128 k-points, further k-points of its own for the field's response): 18 s on 16 vCPUs (AMD EPYC).", "pydefect, finite-size charge corrections, 7 runs: 2 to 5 s each on 4 vCPUs (AMD EPYC), summing to 23 s.", "Its runs, timed or not, include those on the perfect crystal, and any on an element, but not those behind its hull of competing phases."]}}